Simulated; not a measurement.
{"formula": "Cs4Pa3PuS12", "space_group": "Im-3m", "property": "effective masses", "method": {"name": "r²SCAN+rVV10 without spin–orbit coupling or phonons, as the bare bands' conductivity masses, averaged over each edge's carriers at 300 K", "program": "The DFT code and BoltzTraP2 26.3.1", "known_error": "We have no test on magnets or on bands as narrow as its electrons', whose masses depend strongly on the functional, and whose real carriers often hop as small polarons."}, "notes": ["The distance to the next band is the least at one k-point, among the states within 0.1 eV of the edge.", "The masses are averaged over magnetic domains.", "Spin–orbit coupling splits a degenerate valence top, and in our tests on nine cubic crystals made the holes' density-of-states mass 1.8 times lighter.", "The moments are held in their order, which a real crystal may have lost at 300 K. Another order, even of nearly the same energy, can halve or double a heavy mass.", "The calculated cell is nearly 8 copies of a smaller one. That folds the bands, so the next band can be the same one, brought from another wavevector.", "In reality an actinide's 5f bands are much changed by spin–orbit coupling and by correlation, which are left out, so the figures for any edge that is made of them are only a rough guide.", "The remaining notes are on the crystal's structure and ground state.", "Few compounds of Pa have been made, so a missing competing phase is likelier than usual.", "A partly filled 5f shell has several states in r²SCAN, and a calculation can end in one that is up to 0.1 eV per atom above the lowest, with another gap and another ranking of the magnetic orders.", "r²SCAN puts the filled 5f levels of plutonium too high and the empty ones too low, so the real gap may be much wider than r²SCAN's.", "r²SCAN+rVV10 can choose the wrong magnetic order, or give one to a crystal that really has none."], "caution": "Some of these results are doubtful; see the notes after them.", "structure": {"cell": {"a": 10.499}, "sites": [["Cs", "8c", 0.25, 0.25, 0.25], ["Pa", "6b", 0, 0.5, 0.5], ["Pu", "2a", 0, 0, 0], ["S", "12d", 0.25, 0, 0.5], ["S", "12e", 0.2495, 0, 0]], "relaxed_in": "r²SCAN+rVV10", "starting_structure": "a calculated one from the Alexandria database"}, "values": {"electron_mass_mₑ": 4.4, "electron_density_of_states_mass_mₑ": 8.7, "effective_density_of_conduction_states_at_300_K_per_cm3": 6.4e+20, "distance_to_the_next_conduction_band_of_its_spin_eV": 0.0, "hole_mass_mₑ": 0.75, "hole_density_of_states_mass_mₑ": 3.2, "effective_density_of_valence_states_at_300_K_per_cm3": 1.4e+20, "distance_to_the_next_valence_band_of_its_spin_eV": 0.0}, "ground_state": {"method": "r²SCAN+rVV10", "program": "dft", "energy_above_hull_meV_per_atom": 42, "magnetic_order": "antiferromagnetic", "kind_of_order_is_decided_in_this_method": false}, "notes_on_the_results": {"notes": ["Three bands of one spin meet at the valence top, to within 5 meV.", "HSE06 leaves no gap, so the real crystal may be a semimetal without these band edges.", "A check of the slopes at some points suggests that the interpolation makes the electrons about 9% too heavy.", "The remaining notes are on the crystal's structure and ground state.", "The ground state's moments on plutonium are the spins alone, without the orbital moments that spin–orbit coupling brings. The real moments on plutonium, and their order, may be quite different, or they may vanish."]}, "run_times": {"this_property": ["r²SCAN+rVV10 single point with band energies, 9 runs (40 atoms, 108 k-points, spin-polarised): from 7.7 min (bands at 1 k-point) to 22 min (bands at 267 k-points) on 16 vCPUs, summing to 2.1 h.", "BoltzTraP2, band interpolation and Boltzmann transport (40 atoms, 20 bands, 595 irreducible k-points): 8 s on 4 vCPUs (Intel Xeon).", "Together these used 34 vCPU-hours."]}}